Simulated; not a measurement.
{"formula": "Pr2O2Te", "space_group": "I4/mmm", "property": "point defect", "of": {"defect": "interstitial Pr"}, "method": {"name": "HSE06 supercell at one k-point, with the atoms held where r²SCAN left them after a search in PBEsol, and corrected for its size, with the 4f electrons of Pr held in the core, as many as Pr³⁺ has", "program": "VASP 6.6.1, with our DFT code for the band gap and the permittivities, and pydefect 0.10.1 for the correction", "known_error": "This sort of defect wasn't checked systematically, but donors' levels deeper than 0.1 eV were 0.3 eV from measured ones on average, and anion vacancies' 0.5 eV; any level at which the 4f shell of Pr gains or loses an electron is missing, and so is any charge that needs one."}, "notes": ["Charges from +3 to −3 were calculated, in a supercell of 60 atoms whose images lie 11.6 Å apart. There, at one mean-value k-point, away from Γ, VASP relaxed 22 defect structures with PBEsol, and then, with r²SCAN, the best at each charge that the defect held. A relaxation stops, often at its first step in the second functional, once it is predicted to gain under 4 meV more in the first or 8 meV in the second, and that gain is counted. One that runs out of steps may have up to 50 meV left. The size correction (after Kumagai and Oba) uses a static permittivity of 14 to 23 by axis.", "Each charge's spin was chosen at a k-point that splits degenerate levels, and in PBEsol unless another came close there, so a higher one may be the true one. Only its likeliest places were calculated, so a lower one may have been missed. Only the nearest neighbours are listed, so longer bonds may be left out.", "The remaining notes are on the crystal's structure and ground state.", "Pr is calculated as trivalent, with its 4f electrons held in the core, so their moment and levels are left out. Its PAW file is pslibrary's, regenerated with an added f projector that was set by agreement with VASP.", "Pr's filled 4f level can really lie above the anions' bands, and narrow the gap greatly.", "The gap in r²SCAN is usually too narrow, unless a real 4f level lies inside it.", "With spin–orbit coupling a gap in r²SCAN is usually too narrow, so it needn't be nearer the real one than the gap without.", "The ground state's values with spin–orbit coupling are our DFT code's without it, plus the changes that VASP finds in r²SCAN, since our DFT code can't add it with our PAW files that hold 4f electrons in the core."], "caution": "Some of these results are doubtful; see the notes after them.", "values": {"host_band_gap_eV": 2.36, "stable_charges": [3, 2, 1, -1], "further_charges_may_be_stable": true, "transition_levels": [{"charges": "+3/+2", "above_valence_band_eV": 1.15, "below_conduction_band_eV": 1.21}, {"charges": "+2/+1", "above_valence_band_eV": 1.27, "below_conduction_band_eV": 1.1}, {"charges": "+1/-1", "above_valence_band_eV": 2.0, "below_conduction_band_eV": 0.36}]}, "structure": {"cell": {"a": 4.097, "c": 13.063}, "sites": [["Pr", "4e", 0, 0, 0.3406], ["O", "4d", 0, 0.5, 0.25], ["Te", "2a", 0, 0, 0]], "relaxed_in": "r²SCAN", "starting_structure": "a measured one from the Crystallography Open Database"}, "ground_state": {"method": "r²SCAN", "program": "our DFT code", "energy_above_hull_meV_per_atom": 0, "magnetic_order_without_4f_moments": "none"}, "notes_on_the_results": {"notes": ["VASP then ran HSE06 on six of the defect's structures and on the perfect cell, with the atoms held. Those are the states that were stable in r²SCAN or might become so, and the hybrid hasn't tested any other charge. The valence-band top is the perfect cell's highest level, moved by r²SCAN's step from its k-point to the true top, and the gap of 2.4 eV is HSE06's by our DFT code. These values leave out spin–orbit coupling, which narrows the ground state's gap by 0.12 eV. The 4f electrons of Pr are held in the core, so any band edge, level or trapping that they would bring is left out.", "As the Fermi level rises through the gap, the defect's charge goes from +3 to +2, then +1, then −1. (+3/+2) lies 1.15 eV above the valence-band top and 1.21 eV below the conduction-band bottom. (+2/+1) lies 1.27 eV above the valence-band top and 1.10 eV below the conduction-band bottom. (+1/−1) lies 2.00 eV above the valence-band top and 0.36 eV below the conduction-band bottom. It takes more than one electron at once, but there the charge 0 lies 0.01 eV higher, so near that a negative U isn't shown.", "Counting from the valence-band top, the study from r²SCAN's energies, in the same gap, has (+3/+2) at 1.20 eV; (+2/+1) at 1.32 eV; (+1/0) at 2.11 eV; (0/−1) at 2.23 eV.", "At a charge of +3, it has 4 O at 2.27 to 2.30 Å and 1 Te at 2.82 Å. At a charge of +2, with one unpaired electron and 55% of the atoms' spin on one Pr, it has 4 O at 2.40 Å and 1 Te at 2.80 Å, and one Te atom has moved 0.9 Å away from it. At a charge of +1, with two unpaired electrons and 62% of the atoms' spin on two Pr, it has 4 O at 2.43 Å and 1 Te at 2.82 Å, and one Te atom has moved 0.9 Å away from it. At a charge of −1, with two unpaired electrons and 47% of the atoms' spin on one Pr, it has 1 O at 2.32 Å, 2 Pr at 2.81 Å and 2 Te at 2.92 Å, and 2 Te atoms have moved 0.6 to 0.8 Å away from it.", "At a charge of +3, HSE06 leaves a force of 0.8 eV/Å, net of any in the perfect cell, on an atom, so that state might gain up to some tenths of an eV by relaxing.", "In r²SCAN another spin lay about as low at a charge of 0. The hybrid wasn't run with that spin, so such a charge may be more stable than it seems here.", "The charge +2 is stable by only 0.06 eV, which is within this method's error, so it may not be stable at all.", "The remaining notes are on the crystal's structure and ground state.", "The ground state's band edges weren't searched for again with spin–orbit coupling, so its gap with that may be too wide."]}, "run_times": {"this_property": ["Our DFT code, r²SCAN single point (5 atoms, 100 k-points): 9 s on 4 vCPUs (Intel Xeon).", "Our DFT code, HSE06 single point with band energies (5 atoms, 147 k-points, bands at 4 k-points): 44 s on 16 vCPUs (AMD EPYC).", "Our DFT code, r²SCAN single point with band energies (5 atoms, 147 k-points, bands at 4 k-points): 11 s on 4 vCPUs (Intel Xeon).", "Our DFT code, r²SCAN DFPT Γ-point phonons, permittivity and Born charges with their ground state (5 atoms, 147 k-points, 256-point k-mesh for the field's response in a reduced basis, 1,872-point k-mesh for the sum of the electric susceptibility): 3.2 min on 4 vCPUs (Intel Xeon).", "pydefect, finite-size charge corrections, 29 runs: 2 to 4 s each on 4 vCPUs, summing to 71 s.", "Its runs, timed or not, include those on the perfect crystal, and the semilocal search for the defect's structures."]}}